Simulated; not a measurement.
{"formula": "Ca4PbBiF", "space_group": "Cmcm", "property": "orbital make-up of the electronic states", "method": {"name": "r²SCAN+rVV10, with Löwdin's projections of the states", "program": "our DFT code", "known_error": "In our tests on 61 crystals, our DFT code and VASP agreed within 0.05 eV on a centre and 1 point on a share nine times in ten, but another choice of orbitals often changes a share by 10 to 60% of itself, and typically moves a centre by 0.1 eV, or by 0.3 for an early metal's d and 0.7 for a metal's p."}, "notes": ["Our DFT code projects the states on free atoms' orbitals, made orthogonal by Löwdin's method, and our own script averages over energy, so counts and shares are approximate.", "A shell's centre is the mean energy of the middle 80% of its filled states, over all its element's atoms, and its marks are the means around their 10% and 90% points. Its count includes its share of the bonds, so a formally empty shell has one too.", "What a shell has below the lowest energy that is counted, as in the 2s bands of N, O and F, is left out, so its count can be short.", "Energies are from the valence-band top, and states are counted down to −12 eV, or −17 for Pb 6s and Bi 6s. A shell may have gaps between its marks, so its centre is a mean and needn't be a level. Weight in a distant band can pull a mark far out, and the centre too.", "The shares of the highest filled and the lowest empty state are means over any states that are degenerate with them. Those within 0.3 eV can differ, since a flatter band nearby can outweigh that state.", "The rest of the states lies in shells that aren't named, such as most elements' outer s, or in no orbital, as between the atoms. Most metals' empty p shells aren't projected on, so their neighbours' counts and shares take in part of that weight.", "The empty d shell of Ca is projected on for the shares, and not for the counts.", "The d shell of Ca is wide enough to take in part of the neighbours' states, so its weight in the filled states can be too high.", "These states are calculated without spin–orbit coupling, which would split Bi 6p and Pb 6p, and could mix or swap the make-up of the band edges.", "The remaining notes are on the crystal's structure and ground state.", "The ground state's two gaps alone don't show whether spin–orbit coupling has inverted the bands.", "Without spin–orbit coupling, the gap in r²SCAN+rVV10 of a compound of Pb, Bi or Po can be far wider than the real one, as it is in PbTe and Bi₂Te₃.", "With spin–orbit coupling a gap in r²SCAN+rVV10 is usually too narrow, unless the bands are inverted, so it needn't be nearer the real one than the gap without."], "values": {"filled_shells": {"Pb 6s": {"electrons_per_atom": 1.7, "centre_eV": -8.05, "lower_mark_eV": -8.3, "upper_mark_eV": -7.1}, "Pb 6p": {"electrons_per_atom": 4.6, "centre_eV": -1.09, "lower_mark_eV": -2.6, "upper_mark_eV": -0.5}, "Bi 6s": {"electrons_per_atom": 1.8, "centre_eV": -10.71, "lower_mark_eV": -10.8, "upper_mark_eV": -9.9}, "Bi 6p": {"electrons_per_atom": 4.9, "centre_eV": -2.22, "lower_mark_eV": -3.0, "upper_mark_eV": -0.8}, "F 2p": {"electrons_per_atom": 5.8, "centre_eV": -8.33, "lower_mark_eV": -8.7, "upper_mark_eV": -8.0}}, "shares_within_0.3_eV_of_the_valence_band_top_percent": {"Pb 6p": 59, "Ca 3d": 18, "Bi 6p": 17, "the rest": 5}, "shares_within_0.3_eV_of_the_conduction_band_bottom_percent": {"Ca 3d": 70, "Pb 6p": 3, "Bi 6p": 2, "F 2p": 1, "Bi 6s": 1, "the rest": 23}, "shares_of_the_highest_filled_state_percent": {"Pb 6p": 60, "Bi 6p": 19, "Ca 3d": 16, "the rest": 3}, "shares_of_the_lowest_empty_state_percent": {"Ca 3d": 63, "Bi 6s": 2, "F 2p": 1, "Pb 6s": 1, "the rest": 33}}, "structure": {"cell": {"a": 6.693, "b": 17.161, "c": 6.678}, "sites": [["Ca", "4c", 0, 0.0661, 0.25], ["Ca", "4c", 0, 0.4248, 0.25], ["Ca", "8d", 0.25, 0.25, 0], ["Pb", "4c", 0, 0.8816, 0.25], ["Bi", "4c", 0, 0.6146, 0.25], ["F", "4c", 0, 0.2587, 0.25]], "relaxed_in": "r²SCAN+rVV10", "starting_structure": "a calculated one from the Alexandria database"}, "ground_state": {"method": "r²SCAN+rVV10", "program": "our DFT code", "energy_above_hull_meV_per_atom": 33, "magnetic_order": "none"}, "run_times": {"this_property": ["Our DFT code, r²SCAN+rVV10 single point with density of states, 2 runs (14 atoms, 5×5×5 k-mesh, 9×9×9 k-mesh for the density of states): 64 to 66 s each on 16 vCPUs (Intel Xeon).", "Of these, the runs added for the analysis of the shells (methods run: r²SCAN+rVV10) used 17 vCPU-minutes.", "Of these, the runs added for the analysis of the band edges (methods run: r²SCAN+rVV10) used 18 vCPU-minutes.", "A calculation may also rest on runs that weren't added for it."]}}